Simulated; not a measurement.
{"formula": "RbCdIrCl6", "space_group": "P312", "property": "band gap", "method": {"name": "HSE06, without phonons or spin–orbit coupling, but for the values that name the coupling", "program": "dft", "known_error": "We have no test on such crystals, and in our tests on nine compounds of Pd, Pt or Ir without moments, none an oxide, fluoride or chloride, HSE06 missed the measured gap by 0.3 eV on average, either way."}, "notes": ["If this gap lies between the filled and the empty d levels of Ir, excitations within that shell can absorb light far below it.", "HSE06's band edges were sought on its k-mesh, at points where the ground state's bands lie at or near their edges, and where its own levels pointed to a narrower gap. So a place that symmetry doesn't fix is usually taken from those bands, and is only rough.", "The change that spin–orbit coupling makes to the gap is from HSE06 made self-consistent with it.", "Coordinates of k are in the reciprocal axes of the conventional cell."], "values": {"band_gap_eV": 3.84, "gap_type": "indirect", "valence_top_at": "M", "conduction_bottom_at": "near k = (0.64, −0.31, 0.28)", "least_direct_gap_eV": 3.88, "least_direct_gap_at": "L", "band_gap_with_spin_orbit_eV": 3.67, "gap_type_with_spin_orbit": "direct, or nearly so", "least_direct_gap_with_spin_orbit_eV": 3.67}, "structure": {"cell": {"a": 6.486, "c": 7.153}, "sites": [["Rb", "1a", 0, 0, 0], ["Cd", "1d", "1/3", "2/3", 0.5], ["Ir", "1f", "2/3", "1/3", 0.5], ["Cl", "6l", 0.3783, 0.0326, 0.6914]], "relaxed_in": "r²SCAN+rVV10", "starting_structure": "a calculated one from the Alexandria database"}, "ground_state": {"method": "r²SCAN+rVV10", "program": "dft", "energy_above_hull_meV_per_atom": 33, "band_gap_eV": 2.62, "band_gap_with_spin_orbit_eV": 2.43, "magnetic_order": "none"}, "run_times": {"this_property": ["HSE06 single point with band energies, 2 runs (9 atoms): 10 s (3×3×3 k-mesh, bands at 3 k-points) and 43 s (4×4×4 k-mesh, bands at 2 k-points) on 16 vCPUs.", "HSE06+SOC single point with band energies (9 atoms, 3×3×3 k-mesh, bands at 3 k-points): 75 s on 16 vCPUs (AMD EPYC).", "Together these used 34 vCPU-minutes."]}}